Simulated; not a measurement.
{"formula": "Ce2SnBr8", "space_group": "C2/m", "property": "electric field gradients and quadrupole couplings", "method": {"name": "r²SCAN+rVV10", "program": "dft", "known_error": "In our tests on 74 crystals, none a known magnet or with a U, 83 quadrupole couplings lay typically 10% from the measured ones, but small ones can be far off, and in four salts with nearly degenerate d orbitals Fe's Mössbauer splittings were mostly 1.6 to 3 times too large."}, "notes": ["The gradients are for atoms at rest. Vzz is the tensor's principal value of largest size. A coupling is the size of eQVzz/h, for the isotope's tabulated quadrupole moment Q (Stone, IAEA, INDC(NDS)-0833, 2021). A site's number counts its element's sites in the structure's order.", "Spin–orbit coupling is left out, which can move the gradients at and beside Ce and Sn. In our tests it moved some heavy elements' by next to nothing, and Bi's in Bi₂Se₃ by over half.", "The gradients are those of the magnetic state, whose order, uneven filling of the orbitals or slight distortion can give a site a gradient or an asymmetry that the structure's symmetry forbids. Where it makes a site's atoms differ, the largest is given. An NQR line leaves out the hyperfine field of that order, which would split it.", "The remaining notes are on the crystal's structure and ground state.", "r²SCAN leaves the 4f electron of trivalent Ce at the Fermi level, which can make an insulator a metal. A partly filled 4f shell has several states in r²SCAN, and a calculation can end in one that is up to 0.1 eV per atom above the lowest.", "r²SCAN+rVV10 can choose the wrong magnetic order, or give one to a crystal that really has none."], "caution": "Some of these results are doubtful; see the notes after them.", "structure": {"cell": {"a": 21.665, "b": 4.215, "c": 7.72, "beta": 91.18}, "sites": [["Ce", "4i", 0.3397, 0, 0.6693], ["Sn", "2a", 0, 0, 0], ["Br", "4i", 0.1093, 0, 0.5464], ["Br", "4i", 0.1382, 0, 0.0411], ["Br", "4i", 0.2631, 0, 0.3131], ["Br", "4i", 0.4819, 0, 0.7376]], "relaxed_in": "r²SCAN+rVV10", "starting_structure": "a calculated one from the Alexandria database"}, "values": {"sites": {"Ce": {"Vzz_1e21_V_per_m2": null}, "Sn": {"Vzz_1e21_V_per_m2": 6.21, "asymmetry": 0.11}, "Br1": {"Vzz_1e21_V_per_m2": -13.7, "asymmetry": 0.01, "Vzz_axis": "at 88° to its shortest bond (to Ce)", "isotope": "79Br", "quadrupole_coupling_size_MHz": 102, "highest_NQR_line_MHz": 51.2}, "Br2": {"Vzz_1e21_V_per_m2": -4.5, "asymmetry": 0.94, "Vzz_axis": "at 59° to its shortest bond (to Sn)", "isotope": "79Br", "quadrupole_coupling_size_MHz": 33.6, "highest_NQR_line_MHz": 19.1}, "Br3": {"Vzz_1e21_V_per_m2": -5.79, "asymmetry": 0.49, "Vzz_axis": "at 70° to its shortest bond (to Ce)", "isotope": "79Br", "quadrupole_coupling_size_MHz": 43.2, "highest_NQR_line_MHz": 22.5}, "Br4": {"Vzz_1e21_V_per_m2": -7.27, "asymmetry": 0.65, "Vzz_axis": "at 70° to its shortest bond (to Sn)", "isotope": "79Br", "quadrupole_coupling_size_MHz": 54.3, "highest_NQR_line_MHz": 29.0}}}, "ground_state": {"method": "r²SCAN+rVV10", "program": "dft", "energy_above_hull_meV_per_atom": 38, "magnetic_order": "antiferromagnetic", "kind_of_order_is_decided_in_this_method": false}, "notes_on_the_results": {"notes": ["In 10²¹ V/m², Vzz comes out as −5.66 (asymmetry 0.28) at Ce. That isn't given as a value, since the f shell may be partly filled, and this calculation can't be relied on for which of its orbitals are filled.", "By Löwdin's projections, Br1's p orbital along the axis of Vzz holds 1.87 electrons, and the two across it 1.74 each on average; Br3's p orbital along the axis of Vzz holds 1.84 electrons, and the two across it 1.77 each on average; Br4's p orbital along the axis of Vzz holds 1.84 electrons, and the two across it 1.75 each on average. These counts move charge from anions to cations, so they compare only between sites with like neighbours, and to about 0.03 electron. In our tests an imbalance of under 0.2 electron followed the gradient poorly.", "Where the asymmetry is near 1, Vzz's sign and axis say little.", "The remaining notes are on the crystal's structure and ground state.", "The magnetic order is undecided, since the states that were compared may fill their orbitals differently.", "In its magnetic order, a distortion shifts atoms by up to 0.01 Å, which is averaged out in the structure that is given.", "Beside the open 4f shell of trivalent Ce, the gap in r²SCAN+rVV10 usually opens at the 4f levels, and one of this size was typically a third of HSE06's in our tests."]}, "run_times": {"this_property": ["r²SCAN+rVV10 single point with electric field gradients (22 atoms, 64 k-points, spin-polarised): 16 min on 16 vCPUs (Intel Xeon).", "r²SCAN+rVV10 single point (22 atoms, 64 k-points, spin-polarised): 14 min on 16 vCPUs (Intel Xeon).", "Together these used 8.1 vCPU-hours."]}}